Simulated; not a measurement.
{"formula": "MnRhP", "space_group": "P-62m", "property": "magnetic moments under pressure", "method": {"name": "r²SCAN, from cells of slightly less and more volume with the shape and atoms relaxed, at 0 K", "program": "dft", "known_error": "In our tests of r²SCAN on three strongly magnetic metals, the net moment's fall with pressure was within 12% of the measured one in two of them, but three times too small in YFe₂, and in 29 crystals whose d ln m/d ln V was 1 or more, another meta-GGA found no magnetic order in half, and typically differed by a factor of two in the rest."}, "notes": ["r²SCAN can give V, Cr or Mn moments that are too large, or that the real metal lacks, and may then make it far too soft. In one test, on ten metals in which a third or more of the atoms were of those elements and had at least 1 μB, three bulk moduli were 24 to 43% below the measured ones, and the rest within 18%.", "The remaining notes are on the crystal's structure and ground state.", "A real form can lie above another if it is made at high pressure or temperature. DFT can also misrank two forms, as r²SCAN puts rutile above anatase, and hcp Co above bcc.", "r²SCAN can give a metal moments that are too large, or that the real one lacks, and can choose the wrong order.", "r²SCAN's large moments on Mn made several metals' volumes over 5% too large in our tests."], "caution": "The crystal's structure or ground state is in some doubt; see the notes after the results.", "values": {"log_moment_slope_with_log_volume": 0.72, "hydrostatic_bulk_modulus_GPa": 169}, "measured": ["Measured: bulk modulus 213.5 GPa (high-pressure X-ray diffraction)."], "structure": {"cell": {"a": 6.233, "c": 3.594}, "sites": [["Mn", "3f", 0.4075, 0, 0], ["Rh", "3g", 0.7392, 0, 0.5], ["P", "1a", 0, 0, 0], ["P", "2d", "1/3", "2/3", 0.5]], "relaxed_in": "r²SCAN", "starting_structure": "a calculated one from the Materials Project"}, "ground_state": {"method": "r²SCAN", "program": "dft", "energy_above_hull_meV_per_atom": 7, "magnetic_order": "antiferromagnetic"}, "notes_on_the_results": {"notes": ["With 2% less and more volume (steps of 0.02 in ln V), and the shape and atoms relaxed, in the same magnetic order, the pressure changes by +3.55 and −3.21 GPa, which is a bulk modulus of 169 GPa. Each 1% of volume changes a by 0.30% and c by 0.41%.", "The integral of the spin density's size, which is 1.40 μB per atom, changes by −1.45% when squeezed and by +1.41% when stretched, so d ln m/d ln V is 0.72.", "The remaining notes are on the crystal's structure and ground state.", "The crystal lies 7 meV per atom above another structure of this formula, one built by analogy with a form of MnCoP, in space group Pnma.", "In its magnetic order, a distortion shifts atoms by up to 0.02 Å, which is averaged out in the structure that is given."]}, "run_times": {"this_property": ["r²SCAN relaxation in a fixed cell, 5 runs (36 atoms, 256 k-points, spin-polarised): from 3.1 min to 4.9 min (both of those: 5 steps) on 16 vCPUs, summing to 18 min."]}}